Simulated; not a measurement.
{"property": "hyperfine couplings of a paramagnetic defect, as ESR and ENDOR would see them", "host": "α-Al₂O₃", "formula": "Al2O3", "defect": "a vacancy of O", "symbol": "v_O", "charge": 1, "spin_S": "1/2", "method": "Every coupling is calculated by DFT, and not measured, in the plane-wave PAW program VASP 6.6.1 (a patched build), with the tensors as in Szász, Hornos, Marsman and Gali (Phys. Rev. B 88, 075202). Each is under its method's name: the screened hybrid HSE06; DD-PBE0, an unscreened hybrid with a share of 1/ε∞ = 0.322 of exact exchange (with ε∞ from r²SCAN in our DFT code); the meta-GGA r²SCAN; or the GGA PBEsol. With less exact exchange a trapped carrier tends to spread further. The cell has 190 sites, on r²SCAN's lattice from our DFT code, with the Γ point alone, a cutoff of 400 eV and the PAW files Al_GW and O. The starting structure and the spin came from an earlier search over sites, shapes and spins, in r²SCAN and HSE06 in our DFT code. HSE06 relaxed it at that spin, aiming at forces under 0.05 eV/Å. Each method was then made self-consistent at that one structure and spin, from HSE06's orbitals. The contact term includes VASP's perturbative term for the core's polarisation at O, which VASP finds with a GGA's potential in every method. It leaves out the frozen core's polarisation at Al. The calculation is scalar-relativistic, with no spin–orbit coupling, and so has no g shift and no orbital term. It has no vibrations either. Nuclear spins, moments and abundances are from EasySpin's table, after Stone (IAEA INDC(NDS)-0658 and 0650).", "lab_check": "For nuclei other than transition-metal guests' own, the method passed its check against 73 measured couplings of 45 centres: HSE06's median error in a coupling's size was 7%, with 65 within 30%. DD-PBE0's was 7%, r²SCAN's 10% and PBEsol's 19%. HSE06's median error in 16 measured quadrupole couplings' sizes was 8%, and 58 of 71 centres had the point group of their source's model. Signs weren't checked, and many of the measured values were read from abstracts or from others' tables. Another 8 measured centres have no finished calculation.", "known_error": "In tests in HSE06 on a few centres, the largest coupling of the atom with the most spin changed by up to 7% in a cell twice as large (5 centres, in SiC, AlN, Si₃N₄ and HfO₂), by up to 3% with a higher cutoff and finer grids (9 centres), and by under 1% when relaxed further (10). In the first two of those tests, weaker couplings changed by up to 11% and 6%. All of those were at the Γ point. For five more centres in smaller cells of InGaZnO₄, In₂O₃ and ZnO, three of them at a mean-value point, the higher cutoff and finer grids changed none by over 4%. In narrower gaps the spin reaches further, and the errors are larger: for Se⁺ in Si, in PBEsol, 512 sites on a mesh changed the nearest Si's coupling by about 20%, and a weaker one by over a factor of two. Each PAW file was tested on a few small radicals or free ions, against all-electron X2C in PySCF in the same functional, with the coupling's operator by our own code. Each isotope below has VASP's error in a for the worst test with s-like spin, and for the worst with pure p or d spin, whose a comes from polarisation alone, where there was such a test. Those errors are percentages of the all-electron HSE06 value, and a positive one lies on the side away from zero. With p or d spin, much of r²SCAN's and PBEsol's difference from HSE06 in a is this error in the core's treatment, so b and the atoms' spins compare the functionals more fairly. The field gradients weren't tested in that way. Quadrupole couplings of B, Zn, Ga, Ge and In may be somewhat off. Searching 61 defects again, with three times the random moves, found a lower state at 7 of their 183 stable charges (4%).", "definitions": "Couplings are for H = S·A·I, with the state's whole spin S, and include the sign of the isotope's magnetic moment. The isotropic part a is the contact term. The axial part b is half of the dipolar principal value of largest size, so an axial tensor has a + 2b along its axis and a − b across it. At g = 2, 28.0 MHz splits a line by 1 mT. Vzz is the electric field gradient's principal value of largest size, and η is |Vxx − Vyy|/|Vzz|. In the methods other than HSE06, b and Vzz are from the principal values whose axes lie nearest to HSE06's. An atom's spin is the net spin, in electrons, of all the space that is nearer to it than to any other atom, so a vacancy's is shared among its neighbours. The parts by angular momentum are those within its PAW sphere, which misses much of a diffuse orbital and can take in some of a neighbour's. Places are in Å from the defect's middle. They and the axes are in the Cartesian frame of the primitive cell below. A small v is a vacancy.", "notes": ["The quadrupole coupling of Al may be somewhat too small, through its PAW file."], "structure_in_HSE06": {"in_words": "A 4-fold site of O is empty.", "atoms_as_element_x_y_z_spin": ["Al -0.98 -1.45 0.91 0.22", "Al -0.98 1.45 -0.91 0.22", "Al 1.53 0.01 -1.39 0.11", "Al 1.53 -0.01 1.39 0.11", "O 2.13 1.23 -0.01 0.04", "O 2.13 -1.23 0.01 0.04", "O 0.53 1.36 -2.14 0.03", "O 0.53 -1.36 2.14 0.03"]}, "spin_on_all_atoms_by_element": {"HSE06": {"Al": 0.67, "O": 0.33}, "DD-PBE0": {"Al": 0.67, "O": 0.32}, "r²SCAN": {"Al": 0.66, "O": 0.34}, "PBEsol": {"Al": 0.66, "O": 0.34}}, "isotopes": {"²⁷Al": {"I": "5/2", "γ/2π_MHz/T": 11.103, "Q_barn": 0.1466, "natural_abundance_percent": 100.0, "tests_on_radicals": {"with s-like spin": {"all_electron_a_in_HSE06_MHz": 640, "VASP's_error_percent": {"HSE06": -1, "r²SCAN": -5, "PBEsol": 0}}, "with pure p spin": {"all_electron_a_in_HSE06_MHz": -118, "VASP's_error_percent": {"HSE06": 4, "r²SCAN": 11, "PBEsol": -4}}, "VASP's_error_in_b_in_HSE06_percent": 0}}, "¹⁷O": {"I": "5/2", "γ/2π_MHz/T": -5.774, "Q_barn": -0.0256, "natural_abundance_percent": 0.038, "tests_on_radicals": {"with s-like spin": {"all_electron_a_in_HSE06_MHz": -275, "VASP's_error_percent": {"HSE06": 3, "r²SCAN": 15, "PBEsol": 6}}, "with pure p spin": {"all_electron_a_in_HSE06_MHz": -58.8, "VASP's_error_percent": {"HSE06": 5, "r²SCAN": 69, "PBEsol": 19}}, "VASP's_error_in_b_in_HSE06_percent": 2}}}, "about_the_shells": "No symmetry was imposed on the runs. The approximate point group has those of the crystal's operations that keep the nearby atoms within 0.07 Å (0.2 Å in a flexible network, if its bonds match), and the main spins and their couplings within 15%, in HSE06 or on a mesh if one was run. Spins and tensors are averaged over it, since the supercell and its k-point often have less symmetry than the defect. Where they split like nuclei by more than that, the group found is too low. A shell is the nuclei of one element that lie about as far from the defect's middle and whose principal values match within about 5% of the largest, by symmetry or by chance. Its values are their mean, and its place, neighbours and axis are those of one of them. Only the defect's own atoms, those with the most spin and the most strongly coupled are given, and none that lies nearly as close to the defect's image in the next cell. The values are for one frozen structure, whose spin can be gathered on fewer atoms than ESR finds. A real centre that hops or tunnels between like distortions shows their average, and one on another of the host's sites may differ.", "approximate_point_group": "C2", "shells": [{"nucleus": "²⁷Al", "count": 2, "role": "the one with the most spin in HSE06", "place_Å": "-0.98 -1.45 0.91", "neighbours": "5 O at 1.84 to 1.95 Å", "spin_on_each_atom": {"HSE06": 0.218, "DD-PBE0": 0.219, "r²SCAN": 0.215, "PBEsol": 0.21}, "spin_in_its_sphere_in_HSE06": {"s": 0.016, "p": 0.028, "d": 0.01}, "isotropic_a_MHz": {"HSE06": 140, "DD-PBE0": 138, "r²SCAN": 145, "PBEsol": 151}, "axial_b_MHz": {"HSE06": 12.8, "DD-PBE0": 12.8, "r²SCAN": 12.7, "PBEsol": 12.6}, "principal_values_in_HSE06_MHz": [166, 127, 127], "axis_of_b_in_HSE06": "0.47 0.72 -0.52", "quadrupole_coupling_eQVzz/h_MHz": {"HSE06": 7.29, "DD-PBE0": 7.36, "r²SCAN": 6.71, "PBEsol": 7.05}, "η_in_HSE06": 0.3}, {"nucleus": "²⁷Al", "count": 2, "place_Å": "1.53 0.01 -1.39", "from_the_nearest_atom_with_the_most_spin_Å": 2.94, "neighbours": "5 O at 1.79 to 1.96 Å", "spin_on_each_atom": {"HSE06": 0.11, "DD-PBE0": 0.11, "r²SCAN": 0.107, "PBEsol": 0.107}, "spin_in_its_sphere_in_HSE06": {"s": 0.003, "p": 0.01, "d": 0.007}, "isotropic_a_MHz": {"HSE06": 30.1, "DD-PBE0": 28.7, "r²SCAN": 30.2, "PBEsol": 38.7}, "axial_b_MHz": {"HSE06": 5.82, "DD-PBE0": 5.79, "r²SCAN": 5.68, "PBEsol": 5.9}, "principal_values_in_HSE06_MHz": [41.7, 24.3, 24.2], "axis_of_b_in_HSE06": "0.79 0.05 -0.61", "quadrupole_coupling_eQVzz/h_MHz": {"HSE06": 5.18, "DD-PBE0": 5.24, "r²SCAN": 4.83, "PBEsol": 4.97}, "η_in_HSE06": 0.29}, {"nucleus": "¹⁷O", "count": 2, "place_Å": "0.53 -1.36 2.14", "from_the_nearest_atom_with_the_most_spin_Å": 1.95, "neighbours": "4 Al at 1.84 to 2.01 Å", "spin_on_each_atom": {"HSE06": 0.029, "DD-PBE0": 0.029, "r²SCAN": 0.03, "PBEsol": 0.03}, "spin_in_its_sphere_in_HSE06": {"s": 0.003, "p": 0.019}, "isotropic_a_MHz": {"HSE06": -26.4, "DD-PBE0": -26.6, "r²SCAN": -28.2, "PBEsol": -25.3}, "core's_part_of_a_in_HSE06_MHz": 2.97, "axial_b_MHz": {"HSE06": -4.37, "DD-PBE0": -4.4, "r²SCAN": -4.74, "PBEsol": -4.25}, "principal_values_in_HSE06_MHz": [-35.1, -22.0, -21.9], "axis_of_b_in_HSE06": "0.23 -0.44 0.87", "quadrupole_coupling_eQVzz/h_MHz": {"HSE06": 2.93, "DD-PBE0": 2.93, "r²SCAN": 2.85, "PBEsol": 2.76}, "η_in_HSE06": 0.68}, {"nucleus": "¹⁷O", "count": 2, "place_Å": "2.13 -1.23 0.01", "from_the_nearest_atom_with_the_most_spin_Å": 3.25, "neighbours": "4 Al at 1.87 to 1.96 Å", "spin_on_each_atom": {"HSE06": 0.038, "DD-PBE0": 0.038, "r²SCAN": 0.039, "PBEsol": 0.039}, "spin_in_its_sphere_in_HSE06": {"s": 0.003, "p": 0.02}, "isotropic_a_MHz": {"HSE06": -24.0, "DD-PBE0": -24.4, "r²SCAN": -26.1, "PBEsol": -22.9}, "core's_part_of_a_in_HSE06_MHz": 3.21, "axial_b_MHz": {"HSE06": -4.61, "DD-PBE0": -4.64, "r²SCAN": -5.1, "PBEsol": -4.54}, "principal_values_in_HSE06_MHz": [-33.3, -19.5, -19.4], "axis_of_b_in_HSE06": "0.87 -0.49 -0.07", "quadrupole_coupling_eQVzz/h_MHz": {"HSE06": 2.66, "DD-PBE0": 2.66, "r²SCAN": 2.59, "PBEsol": 2.51}, "η_in_HSE06": 0.36}, {"nucleus": "¹⁷O", "count": 2, "place_Å": "-1.64 0.12 -2.14", "from_the_nearest_atom_with_the_most_spin_Å": 1.93, "neighbours": "4 Al at 1.86 to 2.00 Å", "spin_on_each_atom": {"HSE06": 0.032, "DD-PBE0": 0.032, "r²SCAN": 0.033, "PBEsol": 0.033}, "spin_in_its_sphere_in_HSE06": {"s": 0.002, "p": 0.017}, "isotropic_a_MHz": {"HSE06": -15.1, "DD-PBE0": -15.4, "r²SCAN": -16.4, "PBEsol": -13.7}, "core's_part_of_a_in_HSE06_MHz": 2.84, "axial_b_MHz": {"HSE06": -3.91, "DD-PBE0": -3.92, "r²SCAN": -4.39, "PBEsol": -3.86}, "principal_values_in_HSE06_MHz": [-22.9, -11.2, -11.1], "axis_of_b_in_HSE06": "0.58 -0.05 0.81", "quadrupole_coupling_eQVzz/h_MHz": {"HSE06": 1.93, "DD-PBE0": 1.94, "r²SCAN": 1.79, "PBEsol": 1.78}, "η_in_HSE06": 0.55}, {"nucleus": "¹⁷O", "count": 2, "place_Å": "-2.57 -1.26 0.00", "from_the_nearest_atom_with_the_most_spin_Å": 1.84, "neighbours": "4 Al at 1.84 to 1.98 Å", "spin_on_each_atom": {"HSE06": 0.018, "DD-PBE0": 0.018, "r²SCAN": 0.019, "PBEsol": 0.019}, "spin_in_its_sphere_in_HSE06": {"s": 0.001, "p": 0.011}, "isotropic_a_MHz": {"HSE06": -11.1, "DD-PBE0": -11.3, "r²SCAN": -11.8, "PBEsol": -10.4}, "core's_part_of_a_in_HSE06_MHz": 1.8, "axial_b_MHz": {"HSE06": -2.62, "DD-PBE0": -2.64, "r²SCAN": -2.93, "PBEsol": -2.54}, "principal_values_in_HSE06_MHz": [-16.4, -8.51, -8.47], "axis_of_b_in_HSE06": "0.95 0.31 -0.09", "quadrupole_coupling_eQVzz/h_MHz": {"HSE06": 2.26, "DD-PBE0": 2.26, "r²SCAN": 2.13, "PBEsol": 2.09}, "η_in_HSE06": 0.6}, {"nucleus": "¹⁷O", "count": 2, "place_Å": "0.71 -1.46 -2.13", "from_the_nearest_atom_with_the_most_spin_Å": 3.48, "neighbours": "4 Al at 1.83 to 2.02 Å", "spin_on_each_atom": {"HSE06": 0.023, "DD-PBE0": 0.023, "r²SCAN": 0.024, "PBEsol": 0.024}, "spin_in_its_sphere_in_HSE06": {"s": 0.001, "p": 0.01}, "isotropic_a_MHz": {"HSE06": -11.5, "DD-PBE0": -11.6, "r²SCAN": -12.3, "PBEsol": -11.1}, "core's_part_of_a_in_HSE06_MHz": 1.53, "axial_b_MHz": {"HSE06": -2.34, "DD-PBE0": -2.36, "r²SCAN": -2.73, "PBEsol": -2.29}, "principal_values_in_HSE06_MHz": [-16.2, -9.19, -9.16], "axis_of_b_in_HSE06": "-0.34 0.55 0.76", "quadrupole_coupling_eQVzz/h_MHz": {"HSE06": 2.27, "DD-PBE0": 2.27, "r²SCAN": 2.16, "PBEsol": 2.13}, "η_in_HSE06": 0.62}, {"nucleus": "¹⁷O", "count": 2, "place_Å": "-0.20 -2.85 0.01", "from_the_nearest_atom_with_the_most_spin_Å": 1.84, "neighbours": "4 Al at 1.84 to 1.99 Å", "spin_on_each_atom": {"HSE06": 0.015, "DD-PBE0": 0.015, "r²SCAN": 0.015, "PBEsol": 0.015}, "spin_in_its_sphere_in_HSE06": {"s": 0.001, "p": 0.009}, "isotropic_a_MHz": {"HSE06": -9.77, "DD-PBE0": -9.86, "r²SCAN": -10.3, "PBEsol": -9.3}, "core's_part_of_a_in_HSE06_MHz": 1.44, "axial_b_MHz": {"HSE06": -2.18, "DD-PBE0": -2.19, "r²SCAN": -2.44, "PBEsol": -2.12}, "principal_values_in_HSE06_MHz": [-14.1, -7.61, -7.58], "axis_of_b_in_HSE06": "-0.08 1.00 -0.03", "quadrupole_coupling_eQVzz/h_MHz": {"HSE06": 2.55, "DD-PBE0": 2.55, "r²SCAN": 2.44, "PBEsol": 2.38}, "η_in_HSE06": 0.44}], "agreement_between_methods": {"about": "Each is against HSE06. The overlap is 1 − Σ|s − s′|/Σ(|s| + |s′|) over all atoms, and is 1 where their spins are the same. The counts and the mean are over the shells above that have a principal value of 5 MHz or more in HSE06, and the mean is of the changes' sizes, in the principal value whose axis lies nearest to that of HSE06's largest.", "DD-PBE0": {"overlap_of_the_atoms'_spins": 1.0, "shells_with_the_same_sign_of_a": "8 of 8", "same_strongest_shell": true, "mean_change_in_the_largest_principal_value_percent": 1}, "r²SCAN": {"overlap_of_the_atoms'_spins": 0.99, "shells_with_the_same_sign_of_a": "8 of 8", "same_strongest_shell": true, "mean_change_in_the_largest_principal_value_percent": 7}, "PBEsol": {"overlap_of_the_atoms'_spins": 0.98, "shells_with_the_same_sign_of_a": "8 of 8", "same_strongest_shell": true, "mean_change_in_the_largest_principal_value_percent": 7}}, "host_crystal": {"space_group": "R-3c", "primitive_cell_Å": ["-4.7596 0.0000 0.0000", "2.3798 -4.1219 0.0000", "-2.3798 1.3740 4.3321"], "supercell_matrix": [[-2, -3, -1], [0, 2, -1], [3, 0, -1]], "nearest_image_Å": 12.7}, "run_times": ["a rough start in PBEsol or PBEsol+U, an HSE06 relaxation, and the couplings in HSE06 and then in the three other methods, in VASP (189 atoms): 2,988 s on 16 vCPUs (AMD EPYC)."]}